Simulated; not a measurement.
{"formula": "Sc2Si2O7", "space_group": "Fd-3m", "property": "refractive index and optical absorption", "method": {"name": "r²SCAN by independent particles, moved to HSE06's gap, without excitons, local fields, phonons or spin–orbit coupling", "program": "dft", "known_error": "In our tests on 54 crystals with direct gaps over 1.2 eV, it missed the refractive index measured below the gap by 3% on average, while Abbe numbers were about a quarter too high, and absorption near the edge was often only half the measured."}, "notes": ["Coordinates of k are in the reciprocal axes of the conventional cell.", "The remaining notes are on the crystal's structure and ground state.", "The measured crystal that matches it was made under high pressure, and may be only metastable at normal pressure.", "A real form can lie above another if it is made at high pressure or temperature. DFT can also misrank two forms, as r²SCAN puts rutile above anatase, and hcp Co above bcc.", "The gap in r²SCAN is typically 20 to 30% too narrow, by our tests."], "caution": "The crystal's structure or ground state is in some doubt; see the notes after the results.", "structure": {"origin_choice": 2, "cell": {"a": 9.286}, "sites": [["Sc", "16c", 0, 0, 0], ["Si", "16d", 0.5, 0.5, 0.5], ["O", "8a", 0.125, 0.125, 0.125], ["O", "48f", 0.4261, 0.125, 0.125]], "relaxed_in": "r²SCAN", "starting_structure": "a measured one from the Crystallography Open Database"}, "values": {"refractive_index_at_long_wavelengths": 1.94, "electronic_permittivity": 3.76, "refractive_index_at_589_nm": 1.97, "abbe_number": 50, "onset_of_direct_absorption_at_1_per_μm_eV": 5.77, "onset_above_band_gap_eV": 0.1, "onset_of_direct_absorption_at_10_per_μm_eV": 6.38, "direct_absorption_at_589_nm_per_μm": 0, "efficiency_of_an_ideal_solar_cell_0.5_μm_thick_by_direct_absorption_percent": 0.0}, "measured": ["Measured on Sc2Si2O7 (thortveitite, C2/m): refractive index 1.793 (single crystal, at 589 nm, middle principal value).", "Measured on Sc2Si2O7 (C2/m): refractive index 1.803 (at 589 nm, greatest principal value).", "Measured on Sc2Si2O7 (C2/m): refractive index 1.754 (at 589 nm, least principal value)."], "ground_state": {"method": "r²SCAN", "program": "dft", "energy_above_hull_meV_per_atom": 68, "magnetic_order": "none"}, "notes_on_the_results": {"notes": ["Every transition is moved up by 1.38 eV, which makes the least direct gap 5.75 eV, as in HSE06. The band gap in HSE06 is 5.68 eV, and without phonons nothing is absorbed between the two.", "The transition across r²SCAN's least direct gap, at a point near k = (0.72, 0.72, 0), is weak: its Kane energy 2|p|²/m is 0.03 eV, as a mean over polarisations. The first transition at that point whose mean Kane energy is 1 eV or more lies 1.66 eV higher.", "Up to 13 eV, the mean ε₂, smoothed, has peaks of 5.3 at 7.5 eV, 5.2 at 9.0 eV, 3.6 at 10.5 eV and 2.7 at 12.0 eV.", "The onsets share the error of HSE06's gap. In our tests on crystals other than halides to which it gave 4 to 6 eV, HSE06 missed 14 measured band gaps by 0.4 eV on average, nearly always too narrow, and 28 edges of absorption by as much, either way.", "The remaining notes are on the crystal's structure and ground state.", "The crystal lies 68 meV per atom above another structure of this formula, a measured one (COD 1528085) in space group C2/m."]}, "run_times": {"this_property": ["HSE06 single point with band energies (22 atoms, 3×3×3 k-mesh, bands at 3 k-points): 40 s on 16 vCPUs (AMD EPYC).", "r²SCAN single point with independent-particle optics, 2 runs (22 atoms, 5×5×5 k-mesh): 10 s (1 k-point for the optics, 53 empty bands) and 98 s (71 empty bands) on 4 vCPUs (Intel Xeon).", "Together these used 18 vCPU-minutes."]}}